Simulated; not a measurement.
{"formula": "CrP4O12", "space_group": "C2/c", "property": "Bader charges", "method": {"name": "r²SCAN+U (U = 1 eV on Cr), with Bader's analysis of the density", "program": "our DFT code", "known_error": "In our tests on over 100 crystals, our DFT code's and VASP's mean charges of an element differed by 0.01 e in the median, and by about 0.3 e at most, in perchlorates, where our DFT code's match a calculation with all the electrons."}, "notes": ["Sites are numbered by element in the order of the structure's list, and are given only where an element's atoms differ by 0.05 e or more.", "A Bader charge is not an oxidation state: in a salt it's usually smaller, and in an alloy it also counts how the atoms share the space.", "Our own script averages the atoms' charges, and gives any maximum of the density on a bond between two like atoms of a non-metal or metalloid to those atoms.", "The remaining notes are on the crystal's structure and ground state.", "r²SCAN+U can choose the wrong magnetic order, or give one to a crystal that really has none."], "values": {"mean_charges_e": {"Cr": 2.14, "P": 3.87, "O": -1.47}, "charges_of_unlike_sites_e": {"O1": -1.57, "O2": -1.59, "O3": -1.38, "O4": -1.46, "O5": -1.38, "O6": -1.43, "O7": -1.58}, "mean_basin_volumes_Å3": {"Cr": 7.0, "P": 2.9, "O": 16.1}}, "structure": {"cell": {"a": 9.275, "b": 13.602, "c": 7.417, "beta": 112.25}, "sites": [["Cr", "4e", 0, 0.1335, 0.25], ["P", "8f", 0.0565, 0.3349, 0.0975], ["P", "8f", 0.1364, 0.078, 0.6966], ["O", "4e", 0, 0.3909, 0.25], ["O", "4e", 0, 0.8753, 0.25], ["O", "8f", 0.059, 0.3435, 0.6005], ["O", "8f", 0.1208, 0.0316, 0.1856], ["O", "8f", 0.1122, 0.2326, 0.1805], ["O", "8f", 0.1438, 0.1269, 0.5188], ["O", "8f", 0.2131, 0.3939, 0.123]], "relaxed_in": "r²SCAN+U (U = 1 eV on Cr)", "starting_structure": "a calculated one from the Alexandria database"}, "ground_state": {"method": "r²SCAN+U", "program": "our DFT code", "energy_above_hull_meV_per_atom": 74, "magnetic_order": "ferromagnetic"}, "notes_on_the_results": {"notes": ["The basins leave out 2% of the cell, where the density is under 0.001 electrons per bohr³.", "The remaining notes are on the crystal's structure and ground state.", "In our tests on oxides of tetravalent or pentavalent Cr, so narrow a gap in r²SCAN with a U was typically a quarter of HSE06's. So it may be several times too narrow, though the only one that we could set against measurement was too wide."]}, "run_times": {"this_property": ["Our DFT code, r²SCAN+U single point with Bader charges (34 atoms, 128 k-points, spin-polarised): 79 s on 16 vCPUs (AMD EPYC)."]}}